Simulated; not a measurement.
{"material": "amorphous TaYO₄ on SiGe₃", "family": "amorphous insulators on silicon, germanium and other cubic channels", "design": {"channel": "SiGe3", "host": "Ta", "guest": "Y", "share": 0.5, "nitrogen": 0}, "what": "one periodic stack of amorphous TaYO₄ and SiGe₃(001), with two interfaces", "formula": "Ta19Y19Ge64O92Si24", "method": "A stack is periodic, with two abrupt interfaces on SiGe₃(001), and has no native oxide, interlayer, hydrogen or fixed charge. The insulator has just enough extra anions to take the electrons of the faces' cut bonds. The channel is an unstrained, ordered cell of eight atoms, and not a random alloy. The insulator was melted and quenched between the faces by the learned potential PET-MAD, with every mass set to 25 u, under restraints that keep the channel whole, its back bonds free of anions, the anions apart and the film unpolarised. Then r²SCAN relaxed it for up to about eight steps at one k-point, with the channel's inner planes held, and lined up the two sides by the potentials at their atoms. The insulator's edges are medians over 6 cells of the glass alone, which PET-MAD quenched and r²SCAN relaxed. They are from PBE0 with 1/ε∞ of exact exchange, in one snapshot of PET-MAD's zero-point and 300 K vibrations. The channel's edges are HSE06's at r²SCAN's lattice, with the valence edge raised as spin–orbit coupling raises r²SCAN's. The code is our DFT code, but for the channel's lattice and spin–orbit shift and the glass's ε∞, which are VASP's.", "check_against_measurements": {"summary": "This method failed its check, against internal photoemission from one group on 12 channels and photoemission from seven groups on silicon. Between channels, a change in the insulator's conduction edge over the channel's valence edge was 0.68 eV off (root mean square), where 0.5 was allowed and predicting no change gives 0.70. A change of insulator was 0.69 eV off for electrons, against 0.64, and 0.87 for holes, against 0.92. Without silica, both were about twice as far off as predicting no change. Against internal photoemission, the conduction edges of insulators other than silica lay 0.5 eV too low on silicon, on average, and 0.5 eV too high on germanium. Barriers for holes were 0.7 eV too high on average, and Al₂O₃'s and HfO₂'s on silicon 0.9 to 2.3 eV too high. Nine of the alloy channels weren't compared, SiGe among them. The channel's gap, which the barrier for electrons subtracts, is unchecked, as are the density, the permittivity and the bonds.", "properties": {}}, "caveats": ["The potential feels no long-range field, and it sets where the ions near the interface end up, and so the interface's dipole. Melting eight pairs again in r²SCAN moved their mean barriers by up to 0.7 eV, and the standard errors leave that out.", "A stack has a gap if r²SCAN gives it over 0.3 eV at its one k-point. The others are averaged in, and the mean is unsound if they are the majority.", "By our own rule, a cell is partly crystallised if its cations' strongest Bragg peak is over half a perfect crystal's. Glassy ones have 0.15 to 0.4 of it, and some lie between.", "The hybrid's gaps of these glasses can miss those of real films by about 2 eV either way. Silica's is 9.9 eV against a measured 8.9 (Afanas'ev and Stesmans, 2000)."], "this_stack": {"electron_barrier_ev": 1.607, "hole_barrier_ev": 3.504, "r2scan_gap_at_one_k_point_ev": 0.828}, "mean_of_all_stacks": {"electron_barrier_ev": 1.85, "hole_barrier_ev": 3.262, "percent_with_a_gap": 100.0}, "partly_crystallised": false, "strongest_bragg_peak_of_the_cations": 0.284, "mean_atom_of_the_channel_faces": {"bonds_to_insulator_anions": 2.125, "bonds_to_insulator_cations": 0.0, "bonds_along_the_face": 0.0, "share_with_under_four_bonds": 0.062}, "largest_force_left_ev_angstrom": 0.072, "quench_ps": 13.8, "structure_from_learned_potential": {"lattice_angstrom": [[11.229, 0.0, 0.0], [0.0, 11.229, 0.0], [0.0, 0.0, 31.112]], "sites_fractional": [["Ge", 0.9709, 0.9817, 0.4561], ["Ge", 0.2664, 0.2635, 0.4452], ["Ge", 0.026, 0.4858, 0.4394], ["Ge", 0.2161, 0.7191, 0.441], ["Ge", 0.5348, 0.9934, 0.4556], ["Ge", 0.7184, 0.2364, 0.4641], ["Ge", 0.4679, 0.4774, 0.4523], ["Ge", 0.7722, 0.7624, 0.4542], ["Ge", 0.3826, 0.1064, 0.4104], ["Ge", 0.3735, 0.6173, 0.4026], ["Ge", 0.8583, 0.1264, 0.409], ["Ge", 0.8698, 0.6129, 0.4075], ["Si", 0.1398, 0.3638, 0.3945], ["Si", 0.114, 0.8797, 0.4065], ["Si", 0.6217, 0.3706, 0.4096], ["Si", 0.6413, 0.8731, 0.4046], ["Si", 0.2471, 0.9969, 0.3635], ["Si", 0.2522, 0.5008, 0.3568], ["Si", 0.7519, 0.0, 0.3602], ["Si", 0.7418, 0.4936, 0.3632], ["Ge", 0.9944, 0.2408, 0.361], ["Ge", 0.9946, 0.7475, 0.3622], ["Ge", 0.4991, 0.2455, 0.3636], ["Ge", 0.5043, 0.7521, 0.3626], ["Ge", 0.1264, 0.1236, 0.3158], ["Ge", 0.3736, 0.3764, 0.3158], ["Ge", 0.1264, 0.6236, 0.3158], ["Ge", 0.3736, 0.8764, 0.3158], ["Ge", 0.6264, 0.1236, 0.3158], ["Ge", 0.8736, 0.3764, 0.3158], ["Ge", 0.6264, 0.6236, 0.3158], ["Ge", 0.8736, 0.8764, 0.3158], ["Ge", 0.0014, 0.9986, 0.2697], ["Ge", 0.2486, 0.2514, 0.2697], ["Ge", 0.0014, 0.4986, 0.2697], ["Ge", 0.2486, 0.7514, 0.2697], ["Ge", 0.5014, 0.9986, 0.2697], ["Ge", 0.7486, 0.2514, 0.2697], ["Ge", 0.5014, 0.4986, 0.2697], ["Ge", 0.7486, 0.7514, 0.2697], ["Ge", 0.3736, 0.1236, 0.2246], ["Ge", 0.3736, 0.6236, 0.2246], ["Ge", 0.8736, 0.1236, 0.2246], ["Ge", 0.8736, 0.6236, 0.2246], ["Si", 0.1264, 0.3764, 0.2246], ["Si", 0.1264, 0.8764, 0.2246], ["Si", 0.6264, 0.3764, 0.2246], ["Si", 0.6264, 0.8764, 0.2246], ["Si", 0.2486, 0.9986, 0.1805], ["Si", 0.2486, 0.4986, 0.1805], ["Si", 0.7486, 0.9986, 0.1805], ["Si", 0.7486, 0.4986, 0.1805], ["Ge", 0.0014, 0.2514, 0.1805], ["Ge", 0.0014, 0.7514, 0.1805], ["Ge", 0.5014, 0.2514, 0.1805], ["Ge", 0.5014, 0.7514, 0.1805], ["Ge", 0.1264, 0.1236, 0.1353], ["Ge", 0.3736, 0.3764, 0.1353], ["Ge", 0.1264, 0.6236, 0.1353], ["Ge", 0.3736, 0.8764, 0.1353], ["Ge", 0.6264, 0.1236, 0.1353], ["Ge", 0.8736, 0.3764, 0.1353], ["Ge", 0.6264, 0.6236, 0.1353], ["Ge", 0.8736, 0.8764, 0.1353], ["Ge", 0.0003, 0.0023, 0.0906], ["Ge", 0.2531, 0.248, 0.0861], ["Ge", 0.0018, 0.5021, 0.0863], ["Ge", 0.2524, 0.7518, 0.0871], ["Ge", 0.4968, 0.0018, 0.0847], ["Ge", 0.7452, 0.2562, 0.0889], ["Ge", 0.5053, 0.4964, 0.0888], ["Ge", 0.7513, 0.7509, 0.0891], ["Ge", 0.3692, 0.1232, 0.0323], ["Ge", 0.387, 0.6272, 0.0423], ["Ge", 0.8722, 0.1261, 0.0464], ["Ge", 0.8838, 0.6407, 0.0402], ["Si", 0.1417, 0.3885, 0.0427], ["Si", 0.114, 0.8719, 0.0482], ["Si", 0.6455, 0.3952, 0.0432], ["Si", 0.6413, 0.885, 0.0447], ["Si", 0.2404, 0.1083, 0.9635], ["Si", 0.2901, 0.4858, 0.9967], ["Si", 0.7717, 0.9928, 0.9978], ["Si", 0.7663, 0.5739, 0.9779], ["Ge", 0.0107, 0.2517, 0.0058], ["Ge", 0.0086, 0.7789, 0.9895], ["Ge", 0.5092, 0.2791, 0.9986], ["Ge", 0.5345, 0.7495, 0.9989], ["O", 0.6993, 0.1034, 0.6654], ["Ta", 0.1658, 0.5153, 0.7254], ["Y", 0.9556, 0.8651, 0.5709], ["O", 0.482, 0.1469, 0.7883], ["O", 0.6039, 0.689, 0.6994], ["O", 0.4382, 0.5594, 0.6623], ["O", 0.6294, 0.109, 0.4756], ["O", 0.6756, 0.6307, 0.8738], ["O", 0.1161, 0.6054, 0.4591], ["O", 0.9323, 0.3091, 0.9599], ["O", 0.2018, 0.8686, 0.749], ["O", 0.1346, 0.6521, 0.8929], ["O", 0.2875, 0.6275, 0.7381], ["O", 0.0482, 0.4979, 0.6144], ["O", 0.4702, 0.8056, 0.7545], ["O", 0.93, 0.9577, 0.8003], ["O", 0.5434, 0.2582, 0.9422], ["O", 0.0258, 0.0002, 0.6175], ["Ta", 0.4117, 0.2498, 0.895], ["O", 0.359, 0.3701, 0.4729], ["Ta", 0.2132, 0.7139, 0.5462], ["O", 0.2856, 0.3244, 0.6012], ["O", 0.0089, 0.0436, 0.5092], ["O", 0.6412, 0.9053, 0.8858], ["Y", 0.6339, 0.5907, 0.6419], ["O", 0.7307, 0.2874, 0.6041], ["Ta", 0.1963, 0.9842, 0.6229], ["Y", 0.6128, 0.4507, 0.8928], ["Ta", 0.289, 0.5611, 0.8894], ["O", 0.8487, 0.2216, 0.4992], ["O", 0.594, 0.7938, 0.5992], ["O", 0.272, 0.8783, 0.659], ["O", 0.4972, 0.3006, 0.5681], ["Y", 0.113, 0.3138, 0.6385], ["Ta", 0.4448, 0.4014, 0.6875], ["O", 0.9593, 0.855, 0.8937], ["O", 0.0408, 0.4184, 0.8879], ["Y", 0.9185, 0.3578, 0.745], ["O", 0.2902, 0.0837, 0.588], ["O", 0.56, 0.2728, 0.8623], ["O", 0.8816, 0.8634, 0.4783], ["Y", 0.006, 0.022, 0.9237], ["O", 0.2452, 0.5343, 0.951], ["O", 0.6365, 0.9668, 0.7608], ["O", 0.8864, 0.6765, 0.8493], ["Ta", 0.6653, 0.8151, 0.7332], ["O", 0.3898, 0.9272, 0.8202], ["O", 0.7433, 0.1503, 0.8186], ["Y", 0.121, 0.3271, 0.8338], ["O", 0.4388, 0.2412, 0.6618], ["O", 0.3759, 0.0178, 0.7221], ["O", 0.4384, 0.0782, 0.8894], ["O", 0.2011, 0.5428, 0.5433], ["Ta", 0.6245, 0.9432, 0.6248], ["O", 0.006, 0.396, 0.4877], ["Ta", 0.0128, 0.2226, 0.5126], ["O", 0.6547, 0.3407, 0.5038], ["O", 0.6712, 0.6839, 0.9683], ["Y", 0.2421, 0.0504, 0.8483], ["O", 0.1736, 0.8646, 0.8478], ["Y", 0.8885, 0.0196, 0.6687], ["Y", 0.3786, 0.4726, 0.5587], ["Ta", 0.968, 0.5932, 0.6557], ["O", 0.722, 0.4521, 0.9545], ["O", 0.0983, 0.1368, 0.977], ["O", 0.2957, 0.2269, 0.9417], ["Y", 0.614, 0.2878, 0.7907], ["O", 0.7357, 0.2962, 0.7283], ["O", 0.8617, 0.506, 0.7822], ["Y", 0.536, 0.7335, 0.5317], ["O", 0.1696, 0.8605, 0.5776], ["O", 0.373, 0.6931, 0.8667], ["O", 0.0343, 0.2775, 0.5674], ["O", 0.9031, 0.234, 0.6688], ["Ta", 0.049, 0.7492, 0.8577], ["O", 0.4825, 0.3878, 0.7427], ["Ta", 0.4721, 0.9928, 0.771], ["O", 0.2599, 0.4112, 0.6897], ["Y", 0.9979, 0.8265, 0.7517], ["O", 0.2912, 0.2453, 0.8523], ["O", 0.6389, 0.4709, 0.8167], ["O", 0.0318, 0.4338, 0.6913], ["O", 0.0346, 0.9869, 0.7128], ["O", 0.9479, 0.7315, 0.6244], ["O", 0.5743, 0.8991, 0.6792], ["Ta", 0.6785, 0.3916, 0.5602], ["O", 0.8179, 0.8535, 0.7104], ["Ta", 0.7347, 0.2633, 0.6671], ["O", 0.5244, 0.0618, 0.6018], ["O", 0.2378, 0.4936, 0.8401], ["Ta", 0.7572, 0.5911, 0.8174], ["O", 0.2159, 0.0092, 0.926], ["O", 0.7899, 0.9426, 0.6103], ["O", 0.1137, 0.4258, 0.7702], ["Ta", 0.9038, 0.4305, 0.9189], ["O", 0.9656, 0.2381, 0.7961], ["O", 0.4118, 0.4362, 0.8971], ["Y", 0.4016, 0.7477, 0.6938], ["O", 0.0851, 0.7044, 0.7988], ["O", 0.8152, 0.5398, 0.6627], ["Ta", 0.2021, 0.027, 0.7267], ["Ta", 0.9027, 0.1027, 0.8277], ["O", 0.1884, 0.1162, 0.6679], ["O", 0.1651, 0.2137, 0.4851], ["Y", 0.0024, 0.5133, 0.5458], ["Y", 0.6594, 0.1044, 0.8943], ["O", 0.265, 0.769, 0.4929], ["O", 0.4596, 0.8093, 0.9554], ["O", 0.8776, 0.9089, 0.9744], ["O", 0.7031, 0.7082, 0.4995], ["O", 0.0629, 0.1244, 0.8611], ["O", 0.6094, 0.3986, 0.6639], ["O", 0.6994, 0.0612, 0.9616], ["O", 0.8005, 0.3899, 0.8763], ["O", 0.5775, 0.5219, 0.5773], ["O", 0.0583, 0.6518, 0.7056], ["O", 0.7175, 0.7192, 0.7802], ["Y", 0.2894, 0.7534, 0.799], ["Y", 0.456, 0.8714, 0.8923], ["O", 0.1948, 0.1108, 0.7764], ["O", 0.5005, 0.8964, 0.4971], ["O", 0.3649, 0.6819, 0.5709], ["O", 0.8132, 0.4825, 0.5564], ["O", 0.4725, 0.5582, 0.5006], ["O", 0.0355, 0.7054, 0.5411], ["Y", 0.7762, 0.7733, 0.9051], ["Ta", 0.411, 0.2014, 0.6042], ["O", 0.4019, 0.3979, 0.9915], ["O", 0.8767, 0.5959, 0.9398], ["O", 0.8527, 0.0821, 0.8874]]}, "structure_after_r2scan": {"lattice_angstrom": [[11.229, 0.0, 0.0], [0.0, 11.229, 0.0], [0.0, 0.0, 31.112]], "sites_fractional": [["Ge", 0.9684, 0.9819, 0.4554], ["Ge", 0.2637, 0.2711, 0.4466], ["Ge", 0.0247, 0.4951, 0.4414], ["Ge", 0.2185, 0.7231, 0.4407], ["Ge", 0.5294, 0.002, 0.4552], ["Ge", 0.7151, 0.2372, 0.4628], ["Ge", 0.468, 0.4822, 0.451], ["Ge", 0.7657, 0.7699, 0.4585], ["Ge", 0.3779, 0.1128, 0.4112], ["Ge", 0.3723, 0.62, 0.4017], ["Ge", 0.8555, 0.1262, 0.4094], ["Ge", 0.8657, 0.6187, 0.4107], ["Si", 0.1359, 0.3704, 0.3964], ["Si", 0.1139, 0.8811, 0.4072], ["Si", 0.6215, 0.3732, 0.41], ["Si", 0.639, 0.8784, 0.4063], ["Si", 0.2467, 0.9986, 0.3633], ["Si", 0.2513, 0.5008, 0.3565], ["Si", 0.7521, 0.9993, 0.36], ["Si", 0.7434, 0.4962, 0.3635], ["Ge", 0.9948, 0.2416, 0.3615], ["Ge", 0.9939, 0.7479, 0.3629], ["Ge", 0.4988, 0.2475, 0.3636], ["Ge", 0.5066, 0.7542, 0.3622], ["Ge", 0.1264, 0.1236, 0.3158], ["Ge", 0.3736, 0.3764, 0.3158], ["Ge", 0.1264, 0.6236, 0.3158], ["Ge", 0.3736, 0.8764, 0.3158], ["Ge", 0.6264, 0.1236, 0.3158], ["Ge", 0.8736, 0.3764, 0.3158], ["Ge", 0.6264, 0.6236, 0.3158], ["Ge", 0.8736, 0.8764, 0.3158], ["Ge", 0.0014, 0.9986, 0.2697], ["Ge", 0.2486, 0.2514, 0.2697], ["Ge", 0.0014, 0.4986, 0.2697], ["Ge", 0.2486, 0.7514, 0.2697], ["Ge", 0.5014, 0.9986, 0.2697], ["Ge", 0.7486, 0.2514, 0.2697], ["Ge", 0.5014, 0.4986, 0.2697], ["Ge", 0.7486, 0.7514, 0.2697], ["Ge", 0.3736, 0.1236, 0.2246], ["Ge", 0.3736, 0.6236, 0.2246], ["Ge", 0.8736, 0.1236, 0.2246], ["Ge", 0.8736, 0.6236, 0.2246], ["Si", 0.1264, 0.3764, 0.2246], ["Si", 0.1264, 0.8764, 0.2246], ["Si", 0.6264, 0.3764, 0.2246], ["Si", 0.6264, 0.8764, 0.2246], ["Si", 0.2486, 0.9986, 0.1805], ["Si", 0.2486, 0.4986, 0.1805], ["Si", 0.7486, 0.9986, 0.1805], ["Si", 0.7486, 0.4986, 0.1805], ["Ge", 0.0014, 0.2514, 0.1805], ["Ge", 0.0014, 0.7514, 0.1805], ["Ge", 0.5014, 0.2514, 0.1805], ["Ge", 0.5014, 0.7514, 0.1805], ["Ge", 0.1264, 0.1236, 0.1353], ["Ge", 0.3736, 0.3764, 0.1353], ["Ge", 0.1264, 0.6236, 0.1353], ["Ge", 0.3736, 0.8764, 0.1353], ["Ge", 0.6264, 0.1236, 0.1353], ["Ge", 0.8736, 0.3764, 0.1353], ["Ge", 0.6264, 0.6236, 0.1353], ["Ge", 0.8736, 0.8764, 0.1353], ["Ge", 0.9977, 0.0048, 0.0914], ["Ge", 0.2552, 0.2467, 0.0865], ["Ge", 0.0019, 0.5013, 0.0871], ["Ge", 0.2519, 0.7512, 0.0883], ["Ge", 0.4957, 0.0021, 0.0852], ["Ge", 0.7427, 0.259, 0.0893], ["Ge", 0.5029, 0.4979, 0.0887], ["Ge", 0.75, 0.7511, 0.0894], ["Ge", 0.3721, 0.1238, 0.0319], ["Ge", 0.3825, 0.6282, 0.0422], ["Ge", 0.8667, 0.126, 0.0473], ["Ge", 0.8782, 0.6348, 0.0413], ["Si", 0.1418, 0.3866, 0.0435], ["Si", 0.0888, 0.8488, 0.0532], ["Si", 0.6447, 0.399, 0.0423], ["Si", 0.6369, 0.8843, 0.0446], ["Si", 0.2351, 0.1032, 0.9659], ["Si", 0.2869, 0.4841, 0.9979], ["Si", 0.7672, 0.9938, 0.9989], ["Si", 0.7545, 0.5642, 0.9808], ["Ge", 0.014, 0.2443, 0.0102], ["Ge", 0.9964, 0.7776, 0.9904], ["Ge", 0.5058, 0.2797, 0.9988], ["Ge", 0.5293, 0.7497, 0.9993], ["O", 0.6869, 0.0891, 0.6667], ["Ta", 0.1558, 0.5049, 0.7242], ["Y", 0.9322, 0.8464, 0.5692], ["O", 0.4646, 0.1349, 0.7883], ["O", 0.5974, 0.681, 0.6957], ["O", 0.4318, 0.5494, 0.6637], ["O", 0.6217, 0.1155, 0.478], ["O", 0.6781, 0.613, 0.8755], ["O", 0.1201, 0.6108, 0.462], ["O", 0.9405, 0.3026, 0.963], ["O", 0.1882, 0.865, 0.7498], ["O", 0.1235, 0.6494, 0.8938], ["O", 0.2745, 0.6211, 0.7363], ["O", 0.0337, 0.4885, 0.6158], ["O", 0.4539, 0.7969, 0.7517], ["O", 0.9225, 0.951, 0.8003], ["O", 0.5311, 0.2553, 0.9416], ["O", 0.0079, 0.9814, 0.6154], ["Ta", 0.3954, 0.2431, 0.8956], ["O", 0.3591, 0.3766, 0.4747], ["Ta", 0.1943, 0.6958, 0.5428], ["O", 0.27, 0.3127, 0.5985], ["O", 0.0127, 0.0515, 0.5059], ["O", 0.6323, 0.9013, 0.8884], ["Y", 0.6293, 0.5748, 0.6396], ["O", 0.7085, 0.2646, 0.6037], ["Ta", 0.1788, 0.9675, 0.6199], ["Y", 0.599, 0.4359, 0.892], ["Ta", 0.2786, 0.5583, 0.8906], ["O", 0.8436, 0.2233, 0.499], ["O", 0.5682, 0.7855, 0.5991], ["O", 0.2538, 0.8703, 0.6593], ["O", 0.4805, 0.2808, 0.5627], ["Y", 0.0997, 0.3036, 0.6369], ["Ta", 0.4348, 0.3903, 0.6861], ["O", 0.9521, 0.8451, 0.898], ["O", 0.9852, 0.4148, 0.8803], ["Y", 0.9013, 0.3585, 0.7442], ["O", 0.2732, 0.068, 0.5857], ["O", 0.537, 0.2654, 0.8601], ["O", 0.8803, 0.8677, 0.4823], ["Y", 0.0033, 0.0168, 0.9229], ["O", 0.2391, 0.5322, 0.9523], ["O", 0.6228, 0.9582, 0.7593], ["O", 0.8726, 0.6884, 0.8458], ["Ta", 0.6518, 0.8065, 0.7311], ["O", 0.3792, 0.9185, 0.8186], ["O", 0.7289, 0.1401, 0.8199], ["Y", 0.0994, 0.3247, 0.8342], ["O", 0.4254, 0.2332, 0.658], ["O", 0.3618, 0.0131, 0.7199], ["O", 0.4205, 0.0737, 0.8892], ["O", 0.1779, 0.5259, 0.5431], ["Ta", 0.607, 0.9329, 0.6242], ["O", 0.9917, 0.402, 0.4883], ["Ta", 0.0077, 0.2262, 0.5118], ["O", 0.655, 0.3471, 0.504], ["O", 0.6655, 0.6799, 0.971], ["Y", 0.2329, 0.0488, 0.8431], ["O", 0.1615, 0.8648, 0.8492], ["Y", 0.8755, 0.0075, 0.667], ["Y", 0.3614, 0.4563, 0.5505], ["Ta", 0.951, 0.5805, 0.6571], ["O", 0.7029, 0.446, 0.9556], ["O", 0.094, 0.1243, 0.9818], ["O", 0.2849, 0.2253, 0.945], ["Y", 0.5993, 0.2751, 0.7898], ["O", 0.7244, 0.2833, 0.7284], ["O", 0.8584, 0.5131, 0.7813], ["Y", 0.5107, 0.7413, 0.5294], ["O", 0.1526, 0.8385, 0.5775], ["O", 0.3618, 0.6881, 0.8659], ["O", 0.0186, 0.2762, 0.568], ["O", 0.8902, 0.2222, 0.6671], ["Ta", 0.0405, 0.7475, 0.8582], ["O", 0.4706, 0.3738, 0.7417], ["Ta", 0.4581, 0.9827, 0.7683], ["O", 0.2509, 0.4006, 0.6891], ["Y", 0.9889, 0.8172, 0.7516], ["O", 0.2698, 0.2415, 0.855], ["O", 0.6476, 0.4528, 0.8187], ["O", 0.0223, 0.4225, 0.6917], ["O", 0.0202, 0.9753, 0.7113], ["O", 0.9174, 0.7127, 0.6237], ["O", 0.5587, 0.8908, 0.6792], ["Ta", 0.6565, 0.3771, 0.5621], ["O", 0.807, 0.8415, 0.7116], ["Ta", 0.7226, 0.2491, 0.6666], ["O", 0.5069, 0.05, 0.6019], ["O", 0.2179, 0.4835, 0.8445], ["Ta", 0.7488, 0.5903, 0.8165], ["O", 0.2091, 0.0053, 0.9284], ["O", 0.7721, 0.9275, 0.6102], ["O", 0.1056, 0.4203, 0.7704], ["Ta", 0.873, 0.4042, 0.9227], ["O", 0.9462, 0.2364, 0.7956], ["O", 0.3999, 0.4319, 0.8974], ["Y", 0.3927, 0.7355, 0.6901], ["O", 0.0796, 0.6998, 0.7997], ["O", 0.8039, 0.5201, 0.6702], ["Ta", 0.188, 0.0193, 0.7234], ["Ta", 0.8908, 0.0958, 0.8269], ["O", 0.1698, 0.1048, 0.6647], ["O", 0.1661, 0.2317, 0.489], ["Y", 0.9732, 0.5031, 0.5494], ["Y", 0.659, 0.1143, 0.895], ["O", 0.2665, 0.7642, 0.4941], ["O", 0.4535, 0.8013, 0.9546], ["O", 0.8729, 0.9081, 0.977], ["O", 0.6949, 0.7264, 0.5056], ["O", 0.052, 0.1206, 0.8595], ["O", 0.6008, 0.3868, 0.6643], ["O", 0.6987, 0.0656, 0.9626], ["O", 0.7618, 0.3146, 0.8926], ["O", 0.5467, 0.4967, 0.5804], ["O", 0.0442, 0.6427, 0.7054], ["O", 0.6872, 0.7096, 0.7803], ["Y", 0.2799, 0.7463, 0.7971], ["Y", 0.4466, 0.8711, 0.8921], ["O", 0.1808, 0.1066, 0.7727], ["O", 0.4882, 0.9071, 0.4969], ["O", 0.343, 0.6655, 0.569], ["O", 0.7844, 0.4809, 0.5707], ["O", 0.4728, 0.5623, 0.4997], ["O", 0.0134, 0.6901, 0.5404], ["Y", 0.7657, 0.7686, 0.9056], ["Ta", 0.3926, 0.1897, 0.6008], ["O", 0.4017, 0.4008, 0.9922], ["O", 0.8656, 0.5757, 0.9431], ["O", 0.8471, 0.0666, 0.8862]]}, "definitions": "The barrier for holes is the channel's valence edge less the insulator's, and that for electrons is the insulator's conduction edge less the channel's. By our own rule, the glass's valence edge passes over one filled level for every 20 anions, which in oxides usually puts it 0.2 to 0.7 eV under the highest, and with nitrogen can put it further. Its conduction edge passes over up to as many empty levels that are spread over fewer than ten atoms.", "run_times": ["r²SCAN and HSE06 on the channel's crystal in our DFT code (8 atoms): 227 s on 16 vCPUs (AMD EPYC).", "melt, quench and vibrations of the glass with PET-MAD, 6 runs (96 atoms): 1,339 to 1,531 s each on 4 vCPUs (AMD EPYC).", "r²SCAN relaxation of the glass in our DFT code, 6 runs (96 atoms): 94 to 526 s each on 16 vCPUs (AMD EPYC, Intel Xeon).", "levels of the glass in our DFT code, once with HSE06 and twice with dielectric-dependent PBE0, 6 runs (96 atoms): 187 to 313 s each on 16 vCPUs (AMD EPYC, Intel Xeon).", "melt and quench of the insulator on the channel with PET-MAD, 10 runs (218 atoms): 567 to 1,190 s each on 16 vCPUs (AMD EPYC, Intel Xeon).", "r²SCAN relaxation of the stack in our DFT code, 10 runs (218 atoms): 176 to 530 s each on 16 vCPUs (AMD EPYC, Intel Xeon)."]}